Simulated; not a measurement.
{"what": "The passage of one V atom through monolayer 1H-MoTe₂ with O in place of one Te of the upper face.", "series": ["Metals through monolayer 1H-MoTe₂ with O in place of one Te of the upper face (the metal changes)", "V through openings in monolayer 1H-MoTe₂ (the opening changes)", "V through sheets with O in place of one chalcogen of the upper face (the sheet changes)"], "method": "Plane-wave PAW DFT in our DFT code, with a smooth cutoff about 540 eV, Gaussian smearing of 0.01 eV, a dipole correction and a search for lower electronic states at each minimum and top. Structures, and every value that names no other method, are from r²SCAN+rVV10 on Γ alone, at its own lattice constant. The values of HSE06+rVV10, rev-vdW-DF2, RPBE are single points at those structures, and not their own minima or saddles. HSE06's rVV10 has our DFT code's own fitted damping. RPBE has no dispersion. Each value under energies includes the change that r²SCAN+rVV10 gave on a Γ-centred 3×3 k-mesh. The periodic cell is neutral, with one guest, and the sheet free-standing, with no substrate, metal film or field. Energies are static, with no zero-point or thermal terms, and with collinear spin and no spin–orbit coupling.", "search": "The learned potential PET-MAD-S 1.6 proposed the structures: it dropped the atom on up to ten spots of each face (or of one, where they're alike) and put it at 16 random places in the sheet, all within 2.6 Å of the defect's middle, and relaxed 14 ways through, of which 1 had its minima relaxed in DFT. The minima and tops given here were then relaxed in r²SCAN+rVV10, with every atom free and the cell fixed, the tops by a climbing elastic band. The atom was also dropped into the widest channel, and straight over the potential's best landing, in r²SCAN+rVV10 itself. The path is the lowest over all those hops, which may be joined through copies by symmetry. Hops that looked far lower than the highest weren't climbed. No path was tried on which the atom stays behind in place of one of the sheet's, so a lower route may exist.", "lab_check": "The barriers are unchecked, as we found no measured one for a metal's passage through a known opening. Against related measurements, mostly on supported sheets or bulk crystals, r²SCAN+rVV10 missed two of our marks. Taking a top under the free atom's energy plus 0.3 eV as passable, it gave 4 of 5 reported outcomes (3 of them inferred with DFT's help), but not the only one that was blocked, Au at bilayer silica. For K on graphene it gave a binding 46% (0.46 eV) stronger, and a height just over 7% lower, than those on graphite, against marks of 25% and 7%. It met our marks on 6 bond lengths in graphene's holes (1.2% off on average; 4 are EXAFS fits of N-doped carbon powders) and on adatoms' sites and magnetism (5 of 6 right, but not Co's site).", "known_errors": "The search can miss a lower path or minimum. A second one, with other random starts and twice the effort, moved 5 of 58 random cases' barriers by over 0.1 eV: one down by 0.4 eV (53%), and four up by 8 to 14%. Another learned potential led DFT to a barrier over 0.1 eV lower in 2 of 27 (by 4 to 5%), and to such a deeper minimum in 1 of 28 (by 7% of its binding). Cells about twice as large moved 10 barriers by 0.05 eV on average (1.5% of their mean, but 45% of the smallest), and their binding energies by up to 7%, though the cases that depend most on the k-mesh weren't among them. In 4 cases VASP, on the same structures, differed by up to 0.02 eV in the barrier (at most 8%) and up to 0.13 eV in the binding energy (29% of that one).", "definitions": "A minimum counts if the guest has pulled none of the sheet's atoms from its place and lies within 3.4 Å of the defect's axis, or else only where no other was found. A landing is the lowest such one that an atom dropped from that side relaxed into, which can lie within the sheet, or at which the proposed paths stopped at over 2.3 Å from the middle on that side, if the way from there has the same top. A barrier is the path's top over that landing, so it leaves out the energy to get away again afterwards. The binding energy is the free atom's and the empty sheet's, less that of the deepest minimum that counts, which needn't lie on the path. A height is over the sheet's middle plane, as that lies about the atom. The solid metal is bcc V.", "empty_sheet": {"cell": "Mo21O1Te41", "unstrained_lattice_constant_A": 3.54, "faces_are_alike": false, "widest_straight_channel_radius_to_the_nuclei_A": 1.92, "cell_moment_muB": {"r²SCAN+rVV10": 0.0, "HSE06+rVV10": 0.0, "rev-vdW-DF2": 0.0, "RPBE": 0.0}, "highest_filled_and_lowest_empty_level_from_the_upper_vacuum_eV": {"r²SCAN+rVV10": [-5.13, -4.0], "HSE06+rVV10": [-5.37, -3.89]}, "about": "This is the lowest form that was found from starts near the plain cut. One whose atoms have hopped to other sites could be lower.", "largest_move_as_the_opening_relaxed_A": 0.35}, "free_atom_moment_muB": {"r²SCAN+rVV10": 5.0, "HSE06+rVV10": 5.0, "rev-vdW-DF2": 5.0, "RPBE": 5.0}, "outcome": "A trap lies on the path, out of which the atom has to climb about 2.6 eV in r²SCAN+rVV10, more than the barrier from above. On the way from below the atom meets a trap, out of which it has to climb about 1.2 eV in r²SCAN+rVV10, more than the barrier from that side.", "energies": {"barrier_from_above_eV": {"r²SCAN+rVV10": 1.53, "HSE06+rVV10": 1.82, "rev-vdW-DF2": 1.25, "RPBE": 1.22}, "barrier_from_below_eV": {"r²SCAN+rVV10": 0.71, "HSE06+rVV10": 0.81, "rev-vdW-DF2": 0.57, "RPBE": 0.7}, "binding_energy_eV": {"r²SCAN+rVV10": 3.69, "HSE06+rVV10": 3.59, "rev-vdW-DF2": 4.12, "RPBE": 3.2}, "top_over_the_free_atom_eV": {"r²SCAN+rVV10": -1.17, "HSE06+rVV10": -0.91, "rev-vdW-DF2": -1.45, "RPBE": -0.79}, "top_over_the_deepest_minimum_eV": {"r²SCAN+rVV10": 2.52, "HSE06+rVV10": 2.68, "rev-vdW-DF2": 2.67, "RPBE": 2.41}, "deepest_minimum_over_the_solid_metal_eV": {"r²SCAN+rVV10": 1.22}, "top_over_the_solid_metal_eV": {"r²SCAN+rVV10": 3.74}, "deepest_minimum_over_an_adatom_on_the_perfect_sheet_eV": {"r²SCAN+rVV10": -1.84, "HSE06+rVV10": -1.95, "rev-vdW-DF2": -2.11, "RPBE": -1.73}, "top_over_an_adatom_on_the_perfect_sheet_eV": {"r²SCAN+rVV10": 0.68, "HSE06+rVV10": 0.73, "rev-vdW-DF2": 0.56, "RPBE": 0.68}}, "agreement": {"barrier_from_above": "The 4 functionals span 0.60 eV (39% of r²SCAN+rVV10's value), and agree on the sign.", "binding_energy": "The 4 functionals span 0.92 eV (25% of r²SCAN+rVV10's value), and agree on the sign.", "top_over_the_free_atom": "The 4 functionals span 0.66 eV (56% of r²SCAN+rVV10's value), and agree on the sign."}, "landing_from_above": {"height_A": 2.63, "nearest_neighbours_A": {"O": [1.94], "Te": [2.68, 3.01, 3.09], "Mo": [2.75]}, "guest_hirshfeld_moment_muB": 3.01, "guest_bader_charge_e": 0.98, "largest_move_of_a_sheet_atom_A": 0.16, "cell_moment_muB": {"r²SCAN+rVV10": 3.0, "HSE06+rVV10": 3.0, "rev-vdW-DF2": 3.0, "RPBE": 3.0}, "highest_filled_and_lowest_empty_level_from_the_upper_vacuum_eV": {"r²SCAN+rVV10": [-4.19, -3.86], "HSE06+rVV10": [-4.37, -3.71]}}, "landing_from_below": {"height_A": -3.16, "nearest_neighbours_A": {"Te": [2.59, 2.6, 2.6], "Mo": [3.13]}, "guest_hirshfeld_moment_muB": 3.31, "guest_bader_charge_e": 0.8, "largest_move_of_a_sheet_atom_A": 0.24, "cell_moment_muB": {"r²SCAN+rVV10": 5.0, "HSE06+rVV10": 5.0, "rev-vdW-DF2": 5.0, "RPBE": 5.0}, "highest_filled_and_lowest_empty_level_from_the_upper_vacuum_eV": {"r²SCAN+rVV10": [-4.48, -4.02], "HSE06+rVV10": [-4.75, -3.91]}}, "deepest_minimum": {"height_A": -0.0, "nearest_neighbours_A": {"O": [2.1], "Mo": [2.47, 2.62, 2.72], "Te": [2.64, 2.67, 2.75, 2.83, 2.85]}, "guest_hirshfeld_moment_muB": 0.75, "guest_bader_charge_e": 1.08, "sheet_bonds_opened": ["Mo–Te from 2.76 to 4.04 Å", "Mo–Te from 2.73 to 4.08 Å"], "sheet_bonds_made": ["Mo–Te from 4.30 to 2.88 Å", "Mo–Te from 4.33 to 2.84 Å", "Mo–Mo from 3.53 to 2.66 Å"], "largest_move_of_a_sheet_atom_A": 1.46, "cell_moment_muB": {"r²SCAN+rVV10": 1.0, "HSE06+rVV10": 1.0, "rev-vdW-DF2": 1.0, "RPBE": 1.0}, "highest_filled_and_lowest_empty_level_from_the_upper_vacuum_eV": {"r²SCAN+rVV10": [-4.82, -4.4], "HSE06+rVV10": [-5.14, -4.27]}}, "top_of_the_path": {"height_A": -2.27, "nearest_neighbours_A": {"Te": [2.49, 2.56, 2.57], "Mo": [2.5]}, "guest_hirshfeld_moment_muB": 2.25, "guest_bader_charge_e": 0.87, "sheet_bonds_opened": ["Mo–Te from 2.73 to 3.83 Å"], "largest_move_of_a_sheet_atom_A": 0.75, "cell_moment_muB": {"r²SCAN+rVV10": 3.0, "HSE06+rVV10": 3.0, "rev-vdW-DF2": 3.0, "RPBE": 3.0}, "highest_filled_and_lowest_empty_level_from_the_upper_vacuum_eV": {"r²SCAN+rVV10": [-4.76, -4.3], "HSE06+rVV10": [-5.06, -4.21]}, "energy_of_bending_the_sheet_alone_eV": 2.76}, "path": {"about": "From above to below, in r²SCAN+rVV10, without the finer mesh. Energies count from the landing from above, and the images' include the smearing's entropy.", "steps": [{"minimum_eV": 0.0, "height_A": 2.63, "nearest_neighbours_A": {"O": [1.94], "Te": [2.68, 3.01, 3.09], "Mo": [2.75]}}, {"hop": "climbed", "top_eV": 0.16, "images_height_A": [2.63, 2.4, 1.84, 1.11, 1.03], "images_eV": [0.0, 0.16, 0.0, -0.13, -0.63], "images_cell_moment_muB": [3.0, 1.0, 1.0, 1.0, 1.0]}, {"minimum_eV": -0.63, "height_A": 1.03, "nearest_neighbours_A": {"O": [1.97], "Mo": [2.58, 2.92, 2.94], "Te": [2.63, 2.74, 2.79, 3.0]}}, {"hop": "climbed", "top_eV": -0.49, "images_height_A": [1.03, 0.7, 0.35, 0.09, -0.0], "images_eV": [-0.63, -0.49, -0.66, -0.97, -1.07], "images_cell_moment_muB": [1.0, 1.0, 1.0, 1.0, 1.0]}, {"minimum_eV": -1.07, "height_A": -0.0, "nearest_neighbours_A": {"O": [2.1], "Mo": [2.47, 2.62, 2.72], "Te": [2.64, 2.67, 2.75, 2.83, 2.85]}}, {"hop": "climbed", "top_eV": 1.55, "images_height_A": [-0.0, -0.33, -0.71, -0.7, -0.53, -0.85, -1.56, -2.27, -3.16], "images_eV": [-1.07, -0.25, 0.06, 0.0, 0.15, 0.44, 0.55, 1.55, 0.85], "images_cell_moment_muB": [1.0, 1.0, 1.0, 1.0, 1.0, 1.0, 1.0, 3.0, 5.0], "its_dips_relaxed": [{"minimum_eV": -0.02, "height_A": -0.67, "nearest_neighbours_A": {"Mo": [2.3, 2.88, 3.02], "Te": [2.48, 2.58, 2.7, 2.71]}}]}, {"minimum_eV": 0.85, "height_A": -3.16, "nearest_neighbours_A": {"Te": [2.59, 2.6, 2.6], "Mo": [3.13]}}], "crosses_this_far_from_the_axis_A": 1.8}, "structures": {"about": "Cartesian positions in Å, from r²SCAN+rVV10, of the guest and of 24 of the sheet's atoms about its way.", "cell": [[15.928, 3.065, 0.0], [-10.619, 12.261, 0.0], [0.0, 0.0, 18.0]], "empty": ["Mo -1.58 0.92 -0.10", "O 0.00 0.00 0.85", "Te 0.00 0.00 -2.14", "Te -1.72 2.95 1.76", "Te -1.78 3.04 -1.80", "Mo 3.52 -2.03 -0.02", "Mo 1.58 0.91 -0.10", "Te 3.41 0.01 1.76", "Te 3.52 0.02 -1.80", "Mo 0.00 4.06 -0.02", "Te 1.72 2.94 1.76", "Te 1.78 3.03 -1.80", "Mo 5.28 1.04 0.02", "Mo 3.54 4.05 0.02", "Te 5.30 3.05 1.84", "Te 5.32 3.07 -1.77", "Mo -3.52 -2.03 -0.02", "Te -1.69 -2.96 1.76", "Te -1.75 -3.06 -1.80", "Te -3.40 0.02 1.76", "Te -3.52 0.02 -1.80", "Mo 0.00 -1.82 -0.10", "Te 1.69 -2.96 1.76", "Te 1.74 -3.06 -1.80"], "landing_from_above": ["V 1.00 -0.01 2.48", "Mo -1.67 0.93 -0.12", "O -0.13 -0.06 0.90", "Te -0.07 -0.04 -2.13", "Te -1.73 2.94 1.76", "Te -1.77 3.05 -1.82", "Mo 3.52 -2.05 0.01", "Mo 1.50 0.81 -0.09", "Te 3.58 0.02 1.76", "Te 3.55 0.05 -1.75", "Mo -0.01 4.04 -0.01", "Te 1.73 2.90 1.75", "Te 1.84 3.00 -1.73", "Mo 5.41 1.10 0.01", "Mo 3.62 4.11 0.05", "Te 5.36 3.09 1.86", "Te 5.34 3.11 -1.78", "Mo -3.53 -2.04 -0.04", "Te -1.74 -2.99 1.75", "Te -1.78 -3.10 -1.83", "Te -3.45 0.00 1.74", "Te -3.56 0.01 -1.83", "Mo -0.06 -1.91 -0.12", "Te 1.66 -2.87 1.83", "Te 1.75 -3.04 -1.81"], "landing_from_below": ["V 1.88 1.08 -3.35", "Mo -1.60 0.92 -0.12", "O 0.01 0.01 0.77", "Te -0.17 -0.10 -2.28", "Te -1.71 2.94 1.76", "Te -1.80 3.04 -1.82", "Mo 3.51 -2.09 -0.03", "Mo 1.55 0.89 -0.24", "Te 3.38 0.03 1.66", "Te 3.66 -0.05 -1.84", "Mo -0.05 4.08 -0.03", "Te 1.72 2.90 1.66", "Te 1.79 3.19 -1.84", "Mo 5.34 1.07 0.02", "Mo 3.60 4.08 0.02", "Te 5.31 3.06 1.85", "Te 5.35 3.09 -1.78", "Mo -3.52 -2.04 0.00", "Te -1.69 -2.96 1.76", "Te -1.77 -3.10 -1.78", "Te -3.40 0.02 1.76", "Te -3.56 0.02 -1.78", "Mo 0.00 -1.84 -0.12", "Te 1.68 -2.95 1.76", "Te 1.73 -3.08 -1.82"], "deepest_minimum": ["V 1.69 -0.65 -0.12", "Mo -1.90 0.63 -0.12", "O -0.11 -0.13 0.82", "Te -0.07 -0.09 -2.15", "Te -1.58 2.85 1.66", "Te -1.64 2.95 -1.72", "Mo 3.83 -2.15 0.00", "Mo 0.37 1.73 -0.13", "Te 3.51 -0.01 1.73", "Te 3.64 -0.05 -1.80", "Mo 0.13 4.38 0.00", "Te 1.81 3.07 1.76", "Te 1.85 3.21 -1.82", "Mo 5.38 1.08 0.03", "Mo 3.65 4.12 0.03", "Te 5.32 3.05 1.88", "Te 5.34 3.07 -1.80", "Mo -3.59 -2.09 -0.04", "Te -1.83 -3.03 1.85", "Te -1.90 -3.16 -1.94", "Te -3.53 -0.10 1.85", "Te -3.69 -0.10 -1.93", "Mo -0.36 -2.02 -0.12", "Te 1.70 -2.87 1.66", "Te 1.76 -2.98 -1.71"], "top_of_the_path": ["V 1.97 0.94 -2.54", "Mo -1.70 0.83 -0.10", "O -0.07 -0.08 0.74", "Te -0.34 -0.17 -2.33", "Te -1.69 2.90 1.76", "Te -1.78 3.04 -1.72", "Mo 3.58 -2.17 -0.14", "Mo 1.19 1.21 -0.17", "Te 3.27 0.09 1.36", "Te 4.08 -0.33 -2.15", "Mo 0.01 4.17 0.02", "Te 1.76 3.05 1.74", "Te 1.74 3.41 -1.90", "Mo 5.40 1.04 -0.09", "Mo 3.58 4.11 -0.03", "Te 5.27 3.00 1.78", "Te 5.36 3.10 -1.83", "Mo -3.54 -2.03 0.02", "Te -1.66 -2.97 1.74", "Te -1.82 -3.14 -1.79", "Te -3.43 -0.01 1.83", "Te -3.64 0.00 -1.79", "Mo -0.02 -1.91 -0.18", "Te 1.72 -2.91 1.70", "Te 1.74 -3.12 -1.88"]}, "run_times": ["relaxation with r²SCAN+rVV10 in our DFT code (3 atoms): 9 s on 8 vCPUs (AMD EPYC).", "starting structures, relaxed by the learned potential PET-MAD-S 1.6 (63 atoms): 37 s on 4 vCPUs (AMD EPYC).", "r²SCAN+rVV10 relaxations in our DFT code, with searches for lower electronic states, 18 runs (63 to 64 atoms): 151 to 3,631 s each on 16 vCPUs (AMD EPYC, AMD EPYC 9755, Intel Xeon).", "a search for resting places and paths, by the learned potential PET-MAD-S 1.6 (64 atoms): 1,639 s on 8 vCPUs (AMD EPYC).", "r²SCAN+rVV10 climbing elastic band in our DFT code, with a search for lower electronic states at its top, 3 runs (64 atoms): 2,495 to 3,536 s each on 16 vCPUs (AMD EPYC, AMD EPYC 9755, Intel Xeon).", "single points in our DFT code, with searches for lower electronic states, by r²SCAN+rVV10, rev-vdW-DF2, RPBE, 6 runs (1 to 64 atoms): 98 to 1,965 s each on 16 vCPUs (AMD EPYC, AMD EPYC 9755, Intel Xeon).", "HSE06+rVV10 single point in our DFT code, started from r²SCAN+rVV10's, with searches for lower electronic states, 4 runs (64 atoms): 99 to 162 s each on one H100.", "single points in our DFT code, with searches for lower electronic states, by r²SCAN+rVV10 (63 atoms): 310 s on 16 vCPUs (Intel Xeon).", "HSE06+rVV10 single point in our DFT code, started from r²SCAN+rVV10's, with searches for lower electronic states, 2 runs (1 to 63 atoms): 18 to 50 s each on one H200.", "r²SCAN+rVV10 relaxation of the solid metal in our DFT code (1 atoms): 16 s on 8 vCPUs (AMD EPYC)."]}